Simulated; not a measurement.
{"material": "amorphous Si₀.₆Al₀.₄O₁.₈ on Si", "family": "amorphous insulators on silicon, germanium and other cubic channels", "design": {"channel": "Si", "host": "Si", "guest": "Al", "share": 0.4, "nitrogen": 0}, "what": "one cell of amorphous Si₀.₆Al₀.₄O₁.₈", "formula": "Al16O72Si24", "method": "Quenched from the melt with the learned potential PET-MAD, which also gave the vibrations, and relaxed with its cell in r²SCAN (our DFT code). The gap with vibrations is from one snapshot, so its difference from the gap at rest is noisy. A gap is at Γ. It passes over one filled level for every 20 anions, and up to as many empty ones that are spread over fewer than ten atoms. The optical permittivity is from r²SCAN in VASP.", "check_against_measurements": {"summary": "This method failed its check, against internal photoemission from one group on 12 channels and photoemission from seven groups on silicon. Between channels, a change in the insulator's conduction edge over the channel's valence edge was 0.68 eV off (root mean square), where 0.5 was allowed and predicting no change gives 0.70. A change of insulator was 0.69 eV off for electrons, against 0.64, and 0.87 for holes, against 0.92. Without silica, both were about twice as far off as predicting no change. Against internal photoemission, the conduction edges of insulators other than silica lay 0.5 eV too low on silicon, on average, and 0.5 eV too high on germanium. Barriers for holes were 0.7 eV too high on average, and Al₂O₃'s and HfO₂'s on silicon 0.9 to 2.3 eV too high. Nine of the alloy channels weren't compared, SiGe among them. The channel's gap, which the barrier for electrons subtracts, is unchecked, as are the density, the permittivity and the bonds.", "properties": {}}, "caveats": ["By our own rule, a cell is partly crystallised if its cations' strongest Bragg peak is over half a perfect crystal's. Glassy ones have 0.15 to 0.4 of it, and some lie between.", "The hybrid's gaps of these glasses can miss those of real films by about 2 eV either way. Silica's is 9.9 eV against a measured 8.9 (Afanas'ev and Stesmans, 2000)."], "quench_ps": 13.8, "partly_crystallised": false, "density_g_cm3": 2.245, "optical_permittivity_zz": 2.175, "gap_ev": {"r2scan": 4.944, "hse06": 6.05, "dielectric_dependent_pbe0": 8.983, "dielectric_dependent_pbe0_with_vibrations": 8.829}, "cations": {"Al": {"anions_around": 4.062, "median_bond_angstrom": 1.77}, "Si": {"anions_around": 4.0, "median_bond_angstrom": 1.612}}, "largest_force_left_ev_angstrom": 0.054, "structure_from_learned_potential": {"lattice_angstrom": [[11.839, 0.0, 0.0], [0.0, 11.839, 0.0], [0.0, 0.0, 11.839]], "sites_fractional": [["Al", 0.7343, 0.5473, 0.5868], ["O", 0.7042, 0.836, 0.7999], ["Si", 0.8535, 0.3132, 0.8222], ["O", 0.2377, 0.3499, 0.1896], ["Si", 0.5443, 0.5208, 0.1281], ["Al", 0.0539, 0.3287, 0.4588], ["Al", 0.1131, 0.1929, 0.9801], ["O", 0.8677, 0.2689, 0.9479], ["O", 0.691, 0.2224, 0.6037], ["O", 0.2312, 0.5342, 0.0648], ["O", 0.7172, 0.3391, 0.7966], ["Si", 0.3516, 0.0115, 0.3262], ["Si", 0.8018, 0.1383, 0.6511], ["O", 0.6785, 0.5928, 0.84], ["O", 0.3306, 0.7233, 0.9095], ["O", 0.3164, 0.975, 0.2034], ["O", 0.2608, 0.0062, 0.4245], ["Si", 0.1509, 0.4255, 0.0993], ["O", 0.4704, 0.9571, 0.3673], ["Al", 0.9799, 0.595, 0.2214], ["O", 0.0801, 0.9489, 0.2064], ["O", 0.3949, 0.3711, 0.3681], ["Al", 0.8772, 0.5215, 0.4068], ["Si", 0.3031, 0.6089, 0.154], ["O", 0.9054, 0.901, 0.7041], ["O", 0.8364, 0.999, 0.8917], ["O", 0.4449, 0.2721, 0.9095], ["O", 0.1602, 0.0799, 0.6444], ["O", 0.201, 0.8828, 0.0209], ["O", 0.8653, 0.124, 0.5338], ["Si", 0.9853, 0.8561, 0.177], ["Si", 0.3843, 0.2466, 0.4183], ["O", 0.7356, 0.0362, 0.706], ["O", 0.0179, 0.0862, 0.0127], ["O", 0.8786, 0.8826, 0.2587], ["Si", 0.154, 0.6678, 0.6321], ["Al", 0.1452, 0.5724, 0.4007], ["O", 0.7726, 0.4861, 0.0213], ["Si", 0.9094, 0.0077, 0.0048], ["O", 0.0804, 0.7763, 0.6062], ["O", 0.643, 0.2328, 0.0214], ["O", 0.8101, 0.3035, 0.1811], ["Si", 0.2063, 0.1296, 0.7608], ["Al", 0.1927, 0.1048, 0.5067], ["O", 0.629, 0.4629, 0.2134], ["O", 0.5163, 0.2824, 0.7092], ["Al", 0.8296, 0.2608, 0.3232], ["Si", 0.3855, 0.9752, 0.8461], ["Si", 0.6661, 0.5446, 0.9628], ["Si", 0.4362, 0.2073, 0.7905], ["O", 0.1541, 0.4201, 0.3956], ["Al", 0.1923, 0.9891, 0.1218], ["O", 0.6423, 0.4408, 0.6114], ["O", 0.934, 0.8829, 0.0497], ["Si", 0.7349, 0.7413, 0.4943], ["Si", 0.63, 0.1781, 0.4764], ["Al", 0.7832, 0.2188, 0.0566], ["O", 0.2201, 0.1393, 0.084], ["Si", 0.605, 0.9471, 0.3872], ["O", 0.6901, 0.6867, 0.6212], ["O", 0.67, 0.9853, 0.2756], ["O", 0.8858, 0.1151, 0.3235], ["O", 0.8544, 0.7954, 0.5042], ["O", 0.6397, 0.8213, 0.4365], ["O", 0.3315, 0.7366, 0.1239], ["O", 0.208, 0.6196, 0.5167], ["O", 0.4995, 0.2107, 0.4807], ["O", 0.9147, 0.3635, 0.395], ["O", 0.2472, 0.5778, 0.2822], ["O", 0.1162, 0.3368, 0.0082], ["O", 0.0081, 0.9667, 0.4776], ["O", 0.274, 0.2282, 0.4915], ["O", 0.3139, 0.2145, 0.7352], ["O", 0.6402, 0.0429, 0.4823], ["Si", 0.9857, 0.4663, 0.6651], ["O", 0.4899, 0.6883, 0.7529], ["O", 0.0202, 0.7247, 0.1773], ["Si", 0.3169, 0.8169, 0.0082], ["Si", 0.7971, 0.932, 0.7773], ["O", 0.1162, 0.1941, 0.8352], ["O", 0.4097, 0.9164, 0.9698], ["O", 0.2634, 0.6887, 0.7099], ["O", 0.5526, 0.4395, 0.0054], ["O", 0.8188, 0.0745, 0.0994], ["O", 0.5999, 0.6256, 0.0558], ["O", 0.0635, 0.1762, 0.4411], ["O", 0.6985, 0.2447, 0.3835], ["O", 0.7487, 0.6064, 0.4447], ["O", 0.4209, 0.5396, 0.1762], ["O", 0.0697, 0.57, 0.6881], ["Al", 0.3192, 0.2195, 0.1626], ["Si", 0.368, 0.7412, 0.7775], ["O", 0.004, 0.5959, 0.3744], ["O", 0.2616, 0.0334, 0.8442], ["O", 0.8786, 0.2125, 0.7318], ["O", 0.4468, 0.2762, 0.1225], ["Al", 0.8078, 0.006, 0.2374], ["O", 0.8463, 0.5355, 0.2539], ["Al", 0.6325, 0.7146, 0.7627], ["Al", 0.7685, 0.4493, 0.1652], ["Si", 0.6382, 0.3306, 0.6866], ["Al", 0.2766, 0.4274, 0.3111], ["O", 0.9246, 0.4232, 0.7813], ["O", 0.3666, 0.1593, 0.3028], ["O", 0.3848, 0.8764, 0.7522], ["O", 0.8791, 0.5094, 0.577], ["Al", 0.9668, 0.8597, 0.5772], ["O", 0.4743, 0.0763, 0.8118], ["O", 0.0432, 0.3653, 0.5976], ["Si", 0.9577, 0.0836, 0.4421], ["Si", 0.5253, 0.2954, 0.0154], ["O", 0.0483, 0.478, 0.1683]]}, "structure_after_r2scan": {"lattice_angstrom": [[11.91, -0.314, -0.126], [-0.314, 11.644, 0.292], [-0.126, 0.292, 12.056]], "sites_fractional": [["Al", 0.7451, 0.5496, 0.5809], ["O", 0.7132, 0.8223, 0.7999], ["Si", 0.8484, 0.3105, 0.8188], ["O", 0.2308, 0.344, 0.1982], ["Si", 0.5457, 0.5225, 0.1263], ["Al", 0.0536, 0.3321, 0.4634], ["Al", 0.1139, 0.19, 0.9806], ["O", 0.856, 0.2712, 0.946], ["O", 0.6903, 0.2168, 0.6017], ["O", 0.2304, 0.5339, 0.0696], ["O", 0.7159, 0.3352, 0.7858], ["Si", 0.3463, 0.006, 0.3352], ["Si", 0.8021, 0.1364, 0.6487], ["O", 0.6752, 0.5823, 0.8396], ["O", 0.3262, 0.7276, 0.9051], ["O", 0.3108, 0.9666, 0.2159], ["O", 0.2566, 0.9979, 0.4315], ["Si", 0.1474, 0.4209, 0.1043], ["O", 0.4666, 0.9553, 0.374], ["Al", 0.9815, 0.5849, 0.2197], ["O", 0.076, 0.9421, 0.2002], ["O", 0.3955, 0.3705, 0.3654], ["Al", 0.8823, 0.5236, 0.4073], ["Si", 0.3097, 0.6078, 0.1533], ["O", 0.917, 0.9069, 0.7201], ["O", 0.8244, 0.0012, 0.8923], ["O", 0.4518, 0.2803, 0.8997], ["O", 0.1545, 0.082, 0.6469], ["O", 0.2055, 0.8794, 0.0235], ["O", 0.8696, 0.1312, 0.5361], ["Si", 0.9727, 0.8527, 0.1754], ["Si", 0.3858, 0.2419, 0.4176], ["O", 0.7391, 0.023, 0.6968], ["O", 0.0048, 0.0927, 0.0109], ["O", 0.8734, 0.879, 0.2599], ["Si", 0.1584, 0.677, 0.6276], ["Al", 0.1556, 0.5797, 0.3978], ["O", 0.7712, 0.4891, 0.0276], ["Si", 0.8949, 0.0117, 0.0062], ["O", 0.0825, 0.7847, 0.6169], ["O", 0.6353, 0.2363, 0.0302], ["O", 0.8076, 0.3016, 0.1825], ["Si", 0.206, 0.1289, 0.7605], ["Al", 0.1859, 0.0941, 0.5083], ["O", 0.6262, 0.4596, 0.2124], ["O", 0.514, 0.2893, 0.6955], ["Al", 0.8316, 0.2612, 0.3241], ["Si", 0.3899, 0.9789, 0.8398], ["Si", 0.6661, 0.5453, 0.9658], ["Si", 0.436, 0.2172, 0.7845], ["O", 0.1612, 0.4251, 0.4058], ["Al", 0.1949, 0.978, 0.1254], ["O", 0.6526, 0.436, 0.5923], ["O", 0.9156, 0.8835, 0.0527], ["Si", 0.738, 0.7493, 0.497], ["Si", 0.631, 0.1778, 0.4745], ["Al", 0.7763, 0.2219, 0.0588], ["O", 0.2173, 0.1329, 0.0855], ["Si", 0.6013, 0.9473, 0.3888], ["O", 0.6922, 0.681, 0.6194], ["O", 0.6667, 0.9872, 0.2783], ["O", 0.8824, 0.1132, 0.3288], ["O", 0.8512, 0.8183, 0.5199], ["O", 0.6379, 0.82, 0.4382], ["O", 0.3421, 0.7378, 0.1175], ["O", 0.2052, 0.6461, 0.5086], ["O", 0.5025, 0.2074, 0.4766], ["O", 0.9182, 0.3635, 0.3975], ["O", 0.2556, 0.5778, 0.2806], ["O", 0.1149, 0.334, 0.0125], ["O", 0.0161, 0.9777, 0.4898], ["O", 0.2794, 0.2168, 0.4919], ["O", 0.3121, 0.2218, 0.7338], ["O", 0.6416, 0.0412, 0.481], ["Si", 0.9895, 0.4634, 0.6608], ["O", 0.4898, 0.6884, 0.7582], ["O", 0.0057, 0.7213, 0.1713], ["Si", 0.3187, 0.8182, 0.0026], ["Si", 0.8021, 0.9282, 0.7805], ["O", 0.1242, 0.1882, 0.8393], ["O", 0.4131, 0.9213, 0.9646], ["O", 0.2699, 0.6916, 0.7041], ["O", 0.5504, 0.443, 0.0073], ["O", 0.8108, 0.0741, 0.1002], ["O", 0.6069, 0.6297, 0.0524], ["O", 0.0656, 0.1832, 0.4393], ["O", 0.7018, 0.2496, 0.3838], ["O", 0.7633, 0.6203, 0.4445], ["O", 0.4245, 0.539, 0.172], ["O", 0.0783, 0.5681, 0.6801], ["Al", 0.3117, 0.2176, 0.1669], ["Si", 0.372, 0.7436, 0.7773], ["O", 0.0137, 0.5923, 0.3679], ["O", 0.265, 0.0263, 0.835], ["O", 0.8735, 0.2093, 0.7355], ["O", 0.4342, 0.2755, 0.1127], ["Al", 0.8043, 0.0032, 0.2395], ["O", 0.8455, 0.5297, 0.2584], ["Al", 0.634, 0.7044, 0.7583], ["Al", 0.7634, 0.4472, 0.1686], ["Si", 0.6404, 0.3273, 0.675], ["Al", 0.274, 0.4232, 0.3157], ["O", 0.9255, 0.4224, 0.7754], ["O", 0.3635, 0.1564, 0.3051], ["O", 0.3959, 0.8816, 0.75], ["O", 0.8862, 0.5092, 0.5708], ["Al", 0.9712, 0.8691, 0.5947], ["O", 0.4771, 0.0869, 0.8066], ["O", 0.0412, 0.3613, 0.5994], ["Si", 0.9567, 0.0895, 0.4471], ["Si", 0.5198, 0.2966, 0.0138], ["O", 0.0469, 0.4698, 0.1701]]}, "run_times": ["r²SCAN and HSE06 on the channel's crystal in our DFT code (8 atoms): 26 s on 16 vCPUs (Intel Xeon).", "melt, quench and vibrations of the glass with PET-MAD, 6 runs (112 atoms): 2,626 to 3,510 s each on 4 vCPUs (AMD EPYC).", "r²SCAN relaxation of the glass in our DFT code, 6 runs (112 atoms): 91 to 248 s each on 16 vCPUs (AMD EPYC, Intel Xeon).", "levels of the glass in our DFT code, once with HSE06 and twice with dielectric-dependent PBE0, 6 runs (112 atoms): 170 to 353 s each on 16 vCPUs (AMD EPYC, Intel Xeon).", "melt and quench of the insulator on the channel with PET-MAD, 10 runs (230 atoms): 615 to 1,638 s each on 16 vCPUs (AMD EPYC, Intel Xeon).", "r²SCAN relaxation of the stack in our DFT code, 10 runs (230 atoms): 95 to 227 s each on 16 vCPUs (AMD EPYC, Intel Xeon)."]}